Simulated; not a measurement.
{"formula": "Fe2(SO4)3", "space_group": "R-3", "property": "effective masses", "method": {"name": "r²SCAN+U without spin–orbit coupling or phonons, as the bare bands' conductivity masses, averaged over each edge's carriers at 300 K", "program": "The DFT code and BoltzTraP2 26.3.1"}, "notes": ["A carrier's mass is the harmonic mean over directions.", "The distance to the next band is the least at one k-point, among the states within 0.1 eV of the edge.", "A density-of-states mass is that of one band with both spins which would hold as many carriers.", "The moments are held in their order, which a real crystal may have lost at 300 K. Another order, even of nearly the same energy, can halve or double a heavy mass.", "Values are capped at 50 mₑ. A heavier mass is only rough, and the interpolation's noise can make it far too light.", "These masses can depend strongly on the U, and with the same U two codes differed by a quarter in one of our tests. Real carriers in such a crystal may hop as small polarons, which are left out.", "Coordinates of k are in the reciprocal axes of the conventional cell.", "The remaining notes are on the crystal's structure and ground state.", "In our tests on oxides, the gap in r²SCAN with a U missed measured ones by 0.5 eV on average, and was about as often too wide as too narrow.", "r²SCAN+U can choose the wrong magnetic order, or give one to a crystal that really has none."], "caution": "Some of these results are doubtful; see the notes after them.", "structure": {"cell": {"a": 8.248, "c": 22.404}, "sites": [["Fe", "6c", 0, 0, 0.1443], ["Fe", "6c", 0, 0, 0.3498], ["S", "18f", 0.0027, 0.2904, 0.7493], ["O", "18f", 0.0113, 0.8051, 0.1939], ["O", "18f", 0.0335, 0.2069, 0.0899], ["O", "18f", 0.083, 0.2258, 0.7023], ["O", "18f", 0.0829, 0.2294, 0.3995]], "relaxed_in": "r²SCAN+U (U = 2.5 eV on Fe)", "starting_structure": "a measured one from the Crystallography Open Database"}, "values": {"electron_mass_mₑ": "over 50", "electron_masses_by_direction_mₑ": {"in the ab plane": "over 50", "along c": "over 50"}, "electron_density_of_states_mass_mₑ": 23, "effective_density_of_conduction_states_at_300_K_per_cm3": 2.7e+21, "conduction_bottom_at": "zone-boundary point k = (0, 0.5, 1)", "distance_to_the_next_conduction_band_of_its_spin_eV": 0.0, "distance_to_the_conduction_bottom_of_the_other_spin_eV": 0.03, "hole_mass_mₑ": 13, "hole_masses_by_direction_mₑ": {"in the ab plane": 16, "along c": 8.9}, "hole_density_of_states_mass_mₑ": 13, "effective_density_of_valence_states_at_300_K_per_cm3": 1.1e+21, "valence_top_at": "near k = (0.34, −0.1, 0.77)", "distance_to_the_next_valence_band_of_its_spin_eV": 0.0, "distance_to_the_valence_top_of_the_other_spin_eV": 0.06}, "ground_state": {"method": "r²SCAN+U", "program": "dft", "energy_above_hull_meV_per_atom": 0, "magnetic_order": "ferrimagnetic"}, "notes_on_the_results": {"notes": ["Electrons, whose edge lies at the zone-boundary point k = (0, 0.5, 1): 50 mₑ in the ab plane and 470 along c, with a harmonic mean of 71. Their density-of-states mass, that of one band with both spins which would hold as many carriers as all their valleys do, is 22.7 mₑ. At the edge's own wavevector, the next band of its spin lies 0.04 eV higher. Among the states within 0.1 eV of the edge, that vertical distance falls to zero. The other spin's edge lies about 0.03 eV higher.", "The remaining notes are on the crystal's structure and ground state.", "Its opposed Fe moments are equal, as in an antiferromagnet, and it counts as ferrimagnetic only because no symmetry relates their sites."], "on_the_method": {"known_error": "We have no test on magnets or on bands as narrow as its electrons' and holes', whose masses depend strongly on the functional and the U, and whose real carriers often hop as small polarons."}}, "run_times": {"this_property": ["r²SCAN+U single point with band energies, 6 runs (34 atoms, 98 k-points, spin-polarised): from 14 s (bands at 2 k-points) to 2.6 min (bands at 320 k-points) on 16 vCPUs, summing to 6.6 min.", "BoltzTraP2, band interpolation and Boltzmann transport (34 atoms, 32 bands, 228 irreducible k-points): 9 s on 4 vCPUs (AMD EPYC).", "Together these used 1.8 vCPU-hours."]}}